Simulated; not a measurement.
{"formula": "MoNi9Si2", "space_group": "P4/mmm", "property": "electric field gradients and quadrupole couplings", "method": {"name": "r²SCAN", "program": "our DFT code", "known_error": "In our tests on 74 crystals, 83 quadrupole couplings of various elements lay typically 10% from the measured ones, and within 25% four times in five, though small ones can be far off."}, "notes": ["The gradients are for atoms at rest. Vzz is the tensor's principal value of largest size. A coupling is the size of eQVzz/h, for the isotope's tabulated quadrupole moment Q (Stone, IAEA, INDC(NDS)-0833, 2021). A site's number counts its element's sites in the structure's order.", "The gradient at Ni1, Ni2, Ni3 and Ni4 is less sure than the known error says. In our repeats of gradients over 0.3 × 10²¹ V/m² that passed our other checks, our DFT code's and VASP's sizes differed by over a quarter at 17 of 48 sites of Ni and 12 of 44 of Ir, against 4% of all others."], "caution": "Some of these results are doubtful; see the notes after them.", "structure": {"cell": {"a": 3.515, "c": 10.511}, "sites": [["Mo", "1a", 0, 0, 0], ["Ni", "1c", 0.5, 0.5, 0], ["Ni", "2e", 0, 0.5, 0.5], ["Ni", "2h", 0.5, 0.5, 0.3362], ["Ni", "4i", 0, 0.5, 0.1731], ["Si", "2g", 0, 0, 0.3408]], "relaxed_in": "r²SCAN", "starting_structure": "a guess, made by putting other elements into a structure that a learned potential had relaxed, and scaling its cell"}, "values": {"sites": {"Mo": {"Vzz_1e21_V_per_m2": 6.22, "asymmetry": 0.0, "Vzz_axis": "along c", "isotope": "95Mo", "quadrupole_coupling_size_MHz": 3.31, "highest_NQR_line_MHz": 0.992}, "Ni1": {"Vzz_1e21_V_per_m2": -1.94, "asymmetry": 0.0, "isotope": "61Ni", "quadrupole_coupling_size_MHz": 7.6, "highest_NQR_line_MHz": 3.8}, "Ni2": {"Vzz_1e21_V_per_m2": -4.69, "asymmetry": 0.04, "isotope": "61Ni", "quadrupole_coupling_size_MHz": 18.4, "highest_NQR_line_MHz": 9.18}, "Ni3": {"Vzz_1e21_V_per_m2": -4.57, "asymmetry": 0.0, "isotope": "61Ni", "quadrupole_coupling_size_MHz": 17.9, "highest_NQR_line_MHz": 8.94}, "Ni4": {"Vzz_1e21_V_per_m2": -4.1, "asymmetry": 0.2, "isotope": "61Ni", "quadrupole_coupling_size_MHz": 16.1, "highest_NQR_line_MHz": 8.09}, "Si": {"Vzz_1e21_V_per_m2": 0.18, "asymmetry": 0.0}}}, "ground_state": {"method": "r²SCAN", "program": "our DFT code", "energy_above_hull_meV_per_atom": 50, "magnetic_order": "none"}, "notes_on_the_results": {"notes": ["By Löwdin's projections, Mo's d orbitals hold 5.42 electrons, and dxy + dx²−y² − (dxz + dyz)/2 − dz² is +0.25, with z along the axis of Vzz. These counts move charge from anions to cations, so they compare only between sites with like neighbours, and to about 0.03 electron. A positive imbalance makes Vzz more positive, but uneven p orbitals, which aren't counted, often outweigh it.", "At Ni1, Ni2, Ni3, Ni4 and Si, a coarser mesh of k-points may change the gradient by up to a quarter, or by 0.04 × 10²¹ V/m² where it is small."]}, "run_times": {"this_property": ["Our DFT code, r²SCAN single point with electric field gradients (12 atoms, 1,352 k-points): 11 s on 16 vCPUs (AMD EPYC).", "Our DFT code, r²SCAN single point with electric field gradients (12 atoms, 726 k-points): 55 s on 4 vCPUs (Intel Xeon).", "Our DFT code, r²SCAN single point (12 atoms, 726 k-points): 67 s on 4 vCPUs (Intel Xeon).", "Together these used 11 vCPU-minutes."]}}